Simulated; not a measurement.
{"formula": "CaSnO3", "space_group": "Pnma", "property": "the elastic constants, and the bulk, shear and Young's moduli, in a hybrid", "method": {"name": "small strains in a hybrid, starting from the crystal as relaxed in HSEsol", "program": "dft", "run_in": "HSEsol", "as_run": ["The DFT code strained the relaxed crystal in HSEsol. Its stresses are corrected for a coarse k-mesh by runs of r²SCAN."], "in_general": "The crystal is strained slightly along each independent direction, in the hybrid that relaxed it and its own magnetic order. Each cell's atoms are relaxed on a coarse k-mesh, and r²SCAN's change of stress on a fine one corrects for that, except in a magnetic or correlated insulator, or where a strain nearly closes r²SCAN's gap. The moduli are Hill's means at 0 K. The DFT code relaxes the crystal and each strained cell's atoms, and gives the stresses. Our own scripts combine them and fit the constants."}, "notes": ["The DFT code strained the relaxed crystal in HSEsol. Its stresses are corrected for a coarse k-mesh by runs of r²SCAN."], "values": {"bulk_modulus_in_GPa": 177, "shear_modulus_in_GPa": 93, "Young's_modulus_in_GPa": 238}, "structure": {"cell": {"a": 5.634, "b": 7.823, "c": 5.466}, "sites": [["Ca", "4c", 0.0534, 0.25, 0.4856], ["Sn", "4a", 0, 0, 0], ["O", "4c", 0.4611, 0.25, 0.6035], ["O", "8d", 0.2015, 0.5543, 0.6982]], "relaxed_in": "HSEsol", "starting_structure": "a measured one from the Crystallography Open Database"}, "notes_on_the_results": {"notes": ["Elastic constants in GPa (atoms relaxed under strains of about 1%, x along a and y in the plane of a and b): C₁₁ = 322, C₁₂ = 110, C₁₃ = 130, C₂₂ = 301, C₂₃ = 107, C₃₃ = 281, C₄₄ = 83.8, C₅₅ = 95.4, C₆₆ = 103.", "A polycrystal, by Hill's mean: bulk modulus 177 GPa, shear modulus 93.3 GPa, Young's modulus 238 GPa, Poisson's ratio 0.28.", "Held at HSEsol's lattice and not its own, and with its atoms relaxed, r²SCAN gives a bulk modulus of 186 GPa and a shear modulus of 92.8 GPa."]}, "run_times": {"this_calculation": ["r²SCAN relaxation in a fixed cell for the elastic constants, 7 runs (20 atoms, 90 k-points): from 9 s to 60 s (both of those: 4 steps) on 16 vCPUs, summing to 3.1 min.", "HSEsol relaxation in a fixed cell for the elastic constants, 6 runs (20 atoms, 18 k-points): from 56 s (3 steps) to 3.0 min (4 steps) on 16 vCPUs, summing to 9.1 min.", "r²SCAN single point for the elastic constants, 12 runs (20 atoms): from 7 s (18 k-points) to 36 s (90 k-points) on 4 vCPUs, summing to 4.3 min.", "Together these used 3.5 vCPU-hours."]}}